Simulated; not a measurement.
{"formula": "TiV5Ir2", "space_group": "P-4m2", "property": "orbital make-up of the electronic states", "method": {"name": "r²SCAN, with Löwdin's projections of the states", "program": "our DFT code", "known_error": "In our tests on 61 crystals, our DFT code and VASP agreed within 0.05 eV on a centre and 1 point on a share nine times in ten, but another choice of orbitals often changes a share by 10 to 60% of itself, and typically moves a centre by 0.1 eV, or by 0.3 for an early metal's d and 0.7 for a metal's p."}, "notes": ["Our DFT code projects the states on free atoms' orbitals, made orthogonal by Löwdin's method, and our own script averages over energy, so counts and shares are approximate.", "A shell's centre is the mean energy of the middle 80% of its filled states, over all its element's atoms, and its marks are the means around their 10% and 90% points. Its count includes its share of the bonds, so a formally empty shell has one too.", "Energies are from the Fermi level, and states are counted down to −12 eV, or −17 for Ti 3d and V 3d. A shell may have gaps between its marks, so its centre is a mean and needn't be a level. Weight in a distant band can pull a mark far out, and the centre too.", "Densities of states are of both spins, and are converged to about 5%, except beside narrow peaks and in dips. Those at the Fermi level are averaged over about 0.1 eV, so beside a steep edge they take in its tail.", "The rest of the states lies in shells that aren't named, such as most elements' outer s, or in no orbital, as between the atoms. Most metals' empty p shells aren't projected on, so their neighbours' counts and shares take in part of that weight.", "These states are calculated without spin–orbit coupling, which would split Ir 5d."], "values": {"filled_shells": {"Ti 3d": {"electrons_per_atom": 3.0, "centre_eV": -1.89, "lower_mark_eV": -4.6, "upper_mark_eV": -0.4}, "V 3d": {"electrons_per_atom": 3.9, "centre_eV": -1.77, "lower_mark_eV": -4.4, "upper_mark_eV": -0.4}, "Ir 5d": {"electrons_per_atom": 7.8, "centre_eV": -3.81, "lower_mark_eV": -4.7, "upper_mark_eV": -2.0}}, "states_at_the_fermi_level_per_eV_per_atom": 0.57, "mean_states_per_eV_per_atom_in_ranges_from_the_fermi_level": {"−1.5 to 0 eV": 1.37, "−0.3 to 0 eV": 0.76, "0 to 0.3 eV": 0.47, "0 to 1.5 eV": 1.02}, "shares_at_the_fermi_level_percent": {"V 3d": 67, "Ti 3d": 11, "Ir 5d": 10, "the rest": 11}, "states_at_the_fermi_level_per_eV_per_atom_of_its_element": {"Ti 3d": 0.51, "V 3d": 0.61, "Ir 5d": 0.22}}, "structure": {"cell": {"a": 4.788, "c": 4.802}, "sites": [["Ti", "1a", 0, 0, 0], ["V", "1d", 0, 0, 0.5], ["V", "4k", 0.2515, 0.5, 0.2485], ["Ir", "2g", 0, 0.5, 0.7458]], "relaxed_in": "r²SCAN", "starting_structure": "a calculated one from the Open Quantum Materials Database"}, "ground_state": {"method": "r²SCAN", "program": "our DFT code", "energy_above_hull_meV_per_atom": 20, "magnetic_order": "none"}, "notes_on_the_results": {"notes": ["Within 1.5 eV of the Fermi level the density of states, per eV and atom and averaged over about 0.1 eV, is highest (2.23) at −1.35 eV. It stays above half of that from −1.58 to −0.53 eV, which reaches beyond those 1.5 eV. Within 1.5 eV of the Fermi level it is lowest (0.47) at +0.15 eV."]}, "run_times": {"this_property": ["Our DFT code, r²SCAN single point with density of states (8 atoms, 8×8×8 k-mesh, 14×14×14 k-mesh for the density of states): 27 s on 16 vCPUs (AMD EPYC)."]}}